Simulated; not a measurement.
{"formula": "AuInSe2", "space_group": "P-42_1m", "property": "refractive index and optical absorption", "method": {"name": "r²SCAN+rVV10 by independent particles, moved to HSE06's gap, without excitons, local fields, phonons or spin–orbit coupling", "program": "dft", "known_error": "In our tests on 54 crystals with direct gaps over 1.2 eV, it missed the refractive index measured below the gap by 3% on average, while Abbe numbers were about a quarter too high, and absorption near the edge was often only half the measured."}, "notes": ["Local fields would lower the index and the absorption most for light polarised perpendicular to its layers. In our tests on four layered semiconductors, that index less the one within the layers was 0.2 to 0.6 too high, so a large birefringence may be half the real one, and a small one many times too small or of the wrong sign.", "The onsets share the error of HSE06's gap. In our tests on 150 semiconductors to which it gave 1 to 4 eV, HSE06 missed the measured gap by 0.3 eV on average, and was up to about 1 eV too narrow in ionic ones.", "The remaining notes are on the crystal's structure and ground state.", "The gap in r²SCAN+rVV10 is typically 20 to 30% too narrow, by our tests.", "With spin–orbit coupling a gap in r²SCAN+rVV10 is usually too narrow, so it needn't be nearer the real one than the gap without."], "caution": "Some of these results are doubtful; see the notes after them.", "structure": {"cell": {"a": 5.818, "c": 6.338}, "sites": [["Au", "2c", 0, 0.5, 0.3031], ["In", "2a", 0, 0, 0], ["Se", "4e", 0.2077, 0.7077, 0.742]], "relaxed_in": "r²SCAN+rVV10", "starting_structure": "a calculated one from the Alexandria database"}, "values": {"refractive_index_at_long_wavelengths": 2.76, "electronic_permittivity": 7.6, "refractive_index_at_589_nm": 3.06, "refractive_index_at_589_nm_by_polarisation": {"across c": 3.02, "along c": 3.13}, "birefringence_at_long_wavelengths": 0.015, "birefringence_at_589_nm": 0.104, "abbe_number": null, "onset_of_direct_absorption_at_1_per_μm_eV": 2.62, "onset_above_band_gap_eV": 0.21, "onset_of_direct_absorption_at_10_per_μm_eV": 2.87, "direct_absorption_at_589_nm_per_μm": 0, "efficiency_of_an_ideal_solar_cell_0.5_μm_thick_by_direct_absorption_percent": 9.3}, "ground_state": {"method": "r²SCAN+rVV10", "program": "dft", "energy_above_hull_meV_per_atom": 23, "magnetic_order": "none"}, "notes_on_the_results": {"notes": ["Every transition is moved up by 0.53 eV, which makes the least direct gap 2.62 eV, as in HSE06. The band gap in HSE06 is 2.40 eV, and without phonons nothing is absorbed between the two.", "The transition across r²SCAN+rVV10's least direct gap, at Γ, is allowed: its Kane energy 2|p|²/m is 2.14 eV, as a mean over polarisations (3.2 across c and 0.00 along c). That is summed over the 2 transitions within about 0.03 eV of the lowest.", "The polarisations' onsets lie close together: their spread, from where one reaches 1 per μm to where all do, is 0.02 eV.", "Up to 10 eV, the mean ε₂, smoothed by 0.1 eV, has peaks of 8.6 at 3.9 eV, 11 at 4.7 eV and 11 at 5.9 eV.", "The mean index rises by 0.3987 from 656 to 486 nm, for an Abbe number of 5.2, which doesn't count, since the crystal absorbs at or near those wavelengths.", "Sunlight (AM1.5G) offers 7.4 mA/cm² above the band gap of 2.40 eV, of which a film 500 nm thick on a mirror, with no reflection at its front, absorbs 4.8 by direct transitions. With only the radiative loss of a perfect absorber with that gap, a film's efficiency would be 9.3%.", "Spin–orbit coupling, which is left out, narrows the least direct gap by 0.06 eV, and may move the onsets by as much.", "The remaining notes are on the crystal's structure and ground state.", "Another structure of this formula, one from OQMD in space group I-42m, lies 7 meV per atom below the crystal."]}, "run_times": {"this_property": ["HSE06 single point with band energies (8 atoms, 54 k-points, bands at 5 k-points): 20 s on 16 vCPUs (AMD EPYC).", "r²SCAN+rVV10 single point with independent-particle optics (8 atoms, 5×5×5 k-mesh, 103 bands, k·p interpolation between the k-points): 40 s on 4 vCPUs (AMD EPYC).", "r²SCAN+rVV10 single point with independent-particle optics (8 atoms, 5×5×5 k-mesh, 1 k-point for the optics, 15 empty bands): 21 s on 4 vCPUs (AMD EPYC).", "Together these used 9.4 vCPU-minutes."]}}